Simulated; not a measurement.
{"formula": "Pd8Ge2Si", "space_group": "C2/m", "property": "optical response and colour of a metal", "method": {"name": "r²SCAN", "program": "dft", "known_error": "In our tests on 21 metals, its reflectance near 633 nm missed the measured one by 4 percentage points in the median, but by 19 to 28 in copper, TiN and AuAl₂, and in an earlier test by 38 in VN."}, "notes": ["The spectrum is that of independent particles, without local fields or spin–orbit coupling. The free electrons' damping isn't calculated, but taken as 0.1 eV. The transitions between bands are smeared by 0.1 eV, and their lifetimes, which would smooth peaks and dips, are left out.", "A reflectance is a flat surface's at normal incidence, and the colour is that of its mirror reflection in daylight. They and ε are means over polarisations. The film is free-standing and has that mean ε, and the sunlight is AM1.5G. The sphere is far smaller than the wavelength, and a value for a range is a mean over photon energy.", "The lowest plasmon is taken as the first energy at which ε₁ rises through zero with an ε₂ under 2, or under 5 if that zero is sharp. The strongest peak of energy loss can lie far higher. Over 8 eV ε₁ often grazes zero, so the plasmon can be many eV wide, and another zero could have counted. Its energy hasn't been tested against measurement."], "values": {"unscreened_plasma_energy_of_free_electrons_eV": 4.76, "least_unscreened_plasma_energy_over_polarisations_eV": 3.75, "polarisation_of_plasmon_and_onset": "in the direction in which the crystal conducts best", "lowest_plasmon_eV": 15.48, "interband_onset_eV": null, "reflectance_percent": {"450 nm": 50, "550 nm": 55, "633 nm": 58, "650 nm": 57}, "permittivity_at_633_nm": {"ε1": -3.2, "ε2": 21}, "interband_ε2": {"0.5 eV": 54, "0.75 eV": 24, "1 eV": 19, "1.25 eV": 21, "1.5 eV": 23, "2 eV": 20, "3 eV": 11, "5 eV": 6.7}, "plasmonic_quality_−ε1/ε2_at_633_nm": 0.15, "colour_CIELAB": {"L*": 79, "a*": 1, "b*": 5, "C*": 5}, "sunlight_absorbed_by_an_opaque_piece_percent": 41, "daylight_through_a_10_nm_film_percent": 26, "width_of_hyperbolic_range_eV": 0.0, "absorption_of_a_small_sphere_in_water_um2_per_um3": {"400 to 700 nm": 18, "700 to 1350 nm": 6.0}, "mean_interband_ε2_from_800_to_2500_nm": 25}, "structure": {"cell": {"a": 14.801, "b": 4.094, "c": 5.676, "beta": 107.96}, "sites": [["Pd", "4i", 0.0936, 0, 0.4399], ["Pd", "4i", 0.1605, 0, 0.9669], ["Pd", "4i", 0.2942, 0, 0.694], ["Pd", "4i", 0.4749, 0, 0.2179], ["Ge", "4i", 0.3212, 0, 0.2969], ["Si", "2a", 0, 0, 0]], "relaxed_in": "r²SCAN", "starting_structure": "a calculated one from the Alexandria database"}, "ground_state": {"method": "r²SCAN", "program": "dft", "energy_above_hull_meV_per_atom": 27, "magnetic_order": "none"}, "notes_on_the_results": {"notes": ["The free electrons' plasma energy is 4.76 eV (5.6 along b, 4.7 nearly perpendicular to the ab plane and 3.8 at 3° from a). The plasmon is given for light polarised in the direction in which the crystal conducts best. That polarisation's ε₁ first rises through zero at 4.05 eV, but with an ε₂ of 7.6 that is too damped to count as a plasmon. The lowest zero that is sharp, or has little loss, is the plasmon at 15.48 eV.", "For light polarised in the direction in which the crystal conducts best, the ε₂ of the transitions between bands is already over 1 at 0.3 eV, the lowest energy that is looked at, so no onset is given. A clear window, in which it stays under 1 just above the plasmon, is looked for only where the plasmon lies under 5 eV.", "At 633 nm, depending on the polarisation, the reflectance runs from 55 to 59%, a contrast of 4 points.", "The absorption of a small sphere of it in water has no strong, clear peak between 0.5 and 5 eV, but rises to 62 μm² per μm³ by 5 eV. The sphere's plasmon needs ε₁ near −3.5 and a small ε₂.", "From 4.06 eV to 6.87 eV, ε₁ is negative for one polarisation and positive for another, and that is the widest of several such stretches. But to count as hyperbolic it has to be larger in size than ε₂ in both, and no such range is 0.05 eV wide. Within that stretch it comes nearest at 4.84 eV, where ε is −0.69 + 6.6i at 31° from a and 0.66 + 6.3i at 49° from c."]}, "run_times": {"this_property": ["r²SCAN single point with independent-particle optics (11 atoms, 405 k-points, 181 bands, k·p interpolation between the k-points): 85 s on 16 vCPUs (AMD EPYC)."]}}